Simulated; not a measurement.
{"reaction": "Ni(MeCp)2 + H2 → Ni(MeCp)H + MeCpH", "what": "Exchange of MeCp in bis(methylcyclopentadienyl)nickel with H2, in the gas", "ligands": {"MeCp": "methylcyclopentadienyl"}, "about": "Each species is calculated as one uncharged molecule in vacuum, in its lowest form found, whatever its form in a real solid, liquid or vapour. Molecules are chosen to fill series, and some have never been made.", "series": ["Exchange of X in NiX2 with H2, in the gas", "Exchange of MeCp in Ni(MeCp)2 with a co-reactant, in the gas"], "method": {"program": "The DFT code, in Gaussian basis sets, with all electrons and scalar relativity (X2C).", "structures": "Shapes, conformers and spins were searched with the learned potential OrbMol-v2. The lowest few of each spin were then relaxed in PBE0-D3(BJ), which also gave the harmonic vibrations. That used x2c-TZVPPall on C and H, and the energies' basis on other atoms.", "energies": "Single points on those structures, each with a search for lower electronic states, in x2c-TZVPPall (quadruple zeta from K on) with added diffuse functions, and with no counterpoise correction. Open shells are unrestricted, and so is a singlet where that lowers it. Each species has the spin that is lowest in ωB97M-V, which is the main method. ωB97M(2) is a double hybrid. Its second-order term can fail badly for a partly filled d shell, above all in the first row.", "CCSD(T)": "On restricted Hartree–Fock orbitals, in x2c-TZVPPall, plus MP2's change on going to x2c-QZVPPall with added diffuse functions. Hf to Hg instead have cc-pwCVTZ-PP and cc-pwCVQZ-PP, with core potentials. The valence is correlated, with any shells just under it, and the rest is frozen. It isn't extrapolated to a complete basis. Where CCSD(T)'s reference wasn't Hartree–Fock's lowest determinant, both runs of MP2 kept that reference, by maximum overlap. ", "thermal_terms": "An ideal gas at 1 bar, of rigid rotors with PBE0-D3(BJ)'s unscaled harmonic vibrations. The entropy of modes under about 100 cm⁻¹ is damped by Grimme's formula. Only one conformer counts, so entropies and free energies of floppy molecules are rough. All the methods share these terms, and the spin–orbit shift.", "charges_and_bond_orders": "Intrinsic charges and spin populations come from the DFT code's own form of intrinsic atomic orbitals, and bond orders are Wiberg–Mayer indices in similar orbitals.", "spin_orbit_coupling": "Only degenerate radicals' first-order lowering is counted, from their PBE0 orbitals, or for a free atom from the DFT code's built-in PBE atom."}, "check_against_measurements": "This reaction counts as unchecked, as the check had too few cases like it. On 30 measured exchange enthalpies (nearly all the mean, per ligand, of replacing all of a centre's halides, methyls or hydrides with HF or water), ωB97M-V is off by a mean of 5 kJ/mol (11%), and passes the marks that were set beforehand.", "check_of_the_search": "Of 139 random reactions that were searched again, with 2.5 times the effort and other random starts, 0 of 263 species and 2 of 32 saddles came out over 4 kJ/mol lower. The largest fall in a barrier was 41 kJ/mol (13%). The reaction enthalpies moved by a mean of 0.1 kJ/mol (0.04%). That leaves out 1 whose repeat hadn't ended.", "doubts": ["Some of these results are doubtful; see the notes after them."], "products_less_reactants": {"enthalpy_at_298_K_kJ_per_mol": {"ωB97M-V": 149.0, "PBE0-D3(BJ)": 146.4, "r²SCAN-D4": 162.6, "ωB97M(2)": 186.6, "CCSD(T)": 178.2}, "agreement": "The 5 values agree on its sign. They span 40 kJ/mol, or 27% of ωB97M-V's.", "its_parts_kJ_per_mol": {"ωB97M-V electronic energy": 141.4, "spin–orbit shift": 0.0, "PBE0-D3(BJ) zero-point energy": 13.9, "heating to 298 K": -6.3}, "PBE0-D3(BJ)_entropy_at_298_K_J_per_mol_K": 64, "ωB97M-V_Gibbs_energy_at_1_bar_kJ_per_mol": {"298 K": 130, "500 K": 116, "700 K": 102}, "D3(BJ)_dispersion's_part_of_PBE0's_value_kJ_per_mol": 15.7}, "barrier": {"path": "One step, in the reactant's spin, in which one molecule of the co-reactant binds to the centre, and passes a hydrogen to the leaving ligand's donor atom. No other mechanism was searched, and one may be faster. Oxidative addition followed by reductive elimination, a common path on a centre with d electrons to spare, wasn't searched.", "search": "It's the lowest found in 24 tries with the learned potential OrbMol-v2, refined in PBE0-D3(BJ). Only the potential's own saddle, which lies close by, was followed downhill to both sides.", "check_against_measurements": "This kind of step is unchecked, as the check had no such case. A check on 9 measured activation energies (of β-hydride elimination from alkyls of B, Al and Ga, and of the decay of SiH4, Si2H6 and GeH4) missed its marks, as only 5 gave a saddle in PBE0. With ωB97M-V added for such saddles, 9 of the same cases give one, and ωB97M-V is off by a mean of 10 kJ/mol (6.3%), and most on Si2H6, whose saddle lies under its products. Its changes between like molecules are 83% off, and too few are clear for a verdict.", "from_the_separate_reactants_to_the_saddle_without_tunnelling": {"enthalpy_at_298_K_kJ_per_mol": {"ωB97M-V": 155.4, "PBE0-D3(BJ)": 134.7, "r²SCAN-D4": 135.8, "ωB97M(2)": 182.3, "CCSD(T)": 177.2}, "agreement": "The 5 values agree on its sign. They span 48 kJ/mol, or 31% of ωB97M-V's.", "its_parts_kJ_per_mol": {"ωB97M-V electronic energy": 156.1, "spin–orbit shift": 0.0, "PBE0-D3(BJ) zero-point energy": 6.3, "heating to 298 K": -7.1}, "PBE0-D3(BJ)_entropy_at_298_K_J_per_mol_K": -114, "ωB97M-V_Gibbs_energy_at_1_bar_kJ_per_mol": {"298 K": 189, "500 K": 214, "700 K": 239}, "D3(BJ)_dispersion's_part_of_PBE0's_value_kJ_per_mol": -5.9}, "saddle_in_PBE0-D3(BJ)": {"imaginary_wavenumber_cm⁻¹": 1026, "breaking": [{"bond": "H–H", "length_Å": 1.154, "order": 0.33}, {"bond": "Ni–C", "length_Å": 3.154, "order": 0.07}], "forming": [{"bond": "C–H", "length_Å": 1.306, "order": 0.48}, {"bond": "Ni–H", "length_Å": 1.621, "order": 0.42}], "moving_hydrogen's_intrinsic_charge_e": 0.19, "centre's_intrinsic_charge_e": 1.05, "atoms_Å": "Ni 0.000 0.000 0.000; C 3.123 0.223 0.378; C 2.707 -1.012 -0.251; C 3.031 -2.373 0.243; C 1.811 -0.675 -1.248; C 1.779 0.769 -1.378; C 2.643 1.302 -0.452; H 3.970 0.299 1.048; H 2.550 -3.139 -0.366; H 2.695 -2.503 1.276; H 4.109 -2.553 0.232; H 1.334 -1.378 -1.918; H 1.237 1.317 -2.134; H 2.816 2.352 -0.271; C -1.745 -1.294 0.214; C -1.616 -0.975 -1.164; C -1.428 -1.943 -2.281; C -1.733 0.428 -1.280; C -1.948 0.975 0.013; C -1.972 -0.096 0.933; H -1.687 -2.286 0.636; H -0.837 -2.806 -1.968; H -0.928 -1.478 -3.133; H -2.391 -2.320 -2.635; H -1.660 0.988 -2.201; H -2.062 2.021 0.251; H -2.077 -0.010 2.002; H 0.901 0.189 1.334; H 2.028 0.226 1.090"}}, "rates": {"method": "Transition-state theory for this one path, with no tunnelling or recrossing, for a free precursor molecule in 100 Pa of the co-reactant. It's capped where the step or its reverse would outrun the collisions of hard spheres 5 Å across. Oxidative addition followed by reductive elimination, a common path on a centre with d electrons to spare, wasn't searched. It's the forward rate alone, in the high-pressure limit, so a small molecule at a reactor's pressure can be far slower, and a surface far faster. The rates aren't checked against measurements, and an error of 10 kJ/mol changes one 8-fold at 300 °C. The methods share their entropies, whose error can be tenfold too, and isn't in the spread.", "200 °C": {"log10_of_the_rate_per_s": {"ωB97M-V": -13.2, "PBE0-D3(BJ)": -10.9, "r²SCAN-D4": -11.1, "ωB97M(2)": -16.2, "CCSD(T)": -15.6}, "spread_across_methods_in_powers_of_ten": 5.3, "in_ωB97M-V": {"set_by": "the saddle", "ΔH_kJ_per_mol": 153, "log10_of_the_prefactor_of_exp(−ΔH/RT)_per_s": 3.6}}, "300 °C": {"log10_of_the_rate_per_s": {"ωB97M-V": -10.2, "PBE0-D3(BJ)": -8.3, "r²SCAN-D4": -8.4, "ωB97M(2)": -12.7, "CCSD(T)": -12.2}, "spread_across_methods_in_powers_of_ten": 4.3, "in_ωB97M-V": {"set_by": "the saddle", "ΔH_kJ_per_mol": 152, "log10_of_the_prefactor_of_exp(−ΔH/RT)_per_s": 3.6}}, "400 °C": {"log10_of_the_rate_per_s": {"ωB97M-V": -8.1, "PBE0-D3(BJ)": -6.5, "r²SCAN-D4": -6.6, "ωB97M(2)": -10.2, "CCSD(T)": -9.8}, "spread_across_methods_in_powers_of_ten": 3.7, "in_ωB97M-V": {"set_by": "the saddle", "ΔH_kJ_per_mol": 151, "log10_of_the_prefactor_of_exp(−ΔH/RT)_per_s": 3.6}}}, "species": [{"species": "Ni(MeCp)2", "name": "bis(methylcyclopentadienyl)nickel", "formula": "C12H14Ni", "spin": "triplet", "⟨S²⟩_in_ωB97M-V": 2.011, "spins_tried": ["singlet", "triplet"], "electronic_energies_of_other_low_spins_over_this_one_kJ_per_mol": {"broken-symmetry singlet (a mixture of spins, with ⟨S²⟩ = 1.01 in ωB97M-V)": {"ωB97M-V": 42.9, "PBE0-D3(BJ)": 38.9, "r²SCAN-D4": 33.4, "ωB97M(2)": 23.8}}, "starts_relaxed": {"by the learned potential": 66, "by DFT, until clearly higher": 6}, "in_PBE0-D3(BJ)": {"bonds_to_the_centre": [{"ligand": "MeCp", "count": 2, "binds": "by 5 of its 5 possible donor atoms", "distances_Å": {"Ni–C": [2.175, 2.175, 2.178, 2.178, 2.187]}, "sum_of_those_bonds'_orders": 0.89, "ligand's_intrinsic_charge_e": -0.58}], "angles_degrees": {"MeCp–Ni–MeCp": [178]}, "centre's_charge_e": {"intrinsic": 1.16, "Bader": 0.84}, "centre's_intrinsic_spin_population": 1.31, "dipole_moment_D": 0.48, "highest_filled_level_eV": -5.03, "orbital_gap_eV": 4.2, "zero_point_energy_kJ_per_mol": 584.2, "entropy_at_298_K_J_per_mol_K": 483, "strongest_harmonic_infrared_bands_[cm⁻¹,km/mol]": [[786, 101], [802, 64], [859, 34], [1049, 37], [3043, 74]], "atoms_Å": "Ni 0.000 0.000 0.000; C 1.971 0.168 0.906; C 1.936 -1.010 0.117; C 2.142 -2.405 0.599; C 1.692 -0.609 -1.222; C 1.586 0.804 -1.259; C 1.758 1.285 0.060; H 2.121 0.201 1.974; H 1.597 -3.123 -0.016; H 1.807 -2.523 1.630; H 3.200 -2.680 0.563; H 1.590 -1.275 -2.066; H 1.383 1.403 -2.133; H 1.712 2.318 0.370; C -1.614 -1.309 0.643; C -1.853 -0.925 -0.701; C -1.962 -1.835 -1.876; C -1.996 0.487 -0.713; C -1.853 0.967 0.613; C -1.616 -0.145 1.453; H -1.444 -2.319 0.984; H -1.350 -2.729 -1.744; H -1.641 -1.340 -2.793; H -2.995 -2.164 -2.024; H -2.170 1.090 -1.591; H -1.894 2.000 0.922; H -1.444 -0.113 2.518"}}, {"species": "H2", "name": "hydrogen", "formula": "H2", "smiles": "[H][H]", "spin": "singlet"}, {"species": "Ni(MeCp)H", "name": "hydrido(methylcyclopentadienyl)nickel", "formula": "C6H8Ni", "spin": "triplet", "⟨S²⟩_in_ωB97M-V": 2.01, "spins_tried": ["singlet", "triplet"], "electronic_energies_of_other_low_spins_over_this_one_kJ_per_mol": {"broken-symmetry singlet (a mixture of spins, with ⟨S²⟩ = 0.87 in ωB97M-V)": {"ωB97M-V": 39.7, "PBE0-D3(BJ)": 38.2, "r²SCAN-D4": 29.9, "ωB97M(2)": 13.1}}, "starts_relaxed": {"by the learned potential": 50, "by DFT, until clearly higher": 6}, "in_PBE0-D3(BJ)": {"bonds_to_the_centre": [{"ligand": "MeCp", "count": 1, "binds": "by 5 of its 5 possible donor atoms", "distances_Å": {"Ni–C": [2.141, 2.141, 2.156, 2.156, 2.19]}, "sum_of_those_bonds'_orders": 0.96, "ligand's_intrinsic_charge_e": -0.56}, {"ligand": "H", "count": 1, "distances_Å": {"Ni–H": 1.529}, "bond_order": 0.75, "relaxed_force_constant_N_per_m": 197, "ligand's_intrinsic_charge_e": -0.4}], "angles_degrees": {"H–Ni–MeCp": [145]}, "centre's_charge_e": {"intrinsic": 0.96, "Bader": 0.71}, "centre's_intrinsic_spin_population": 1.6, "dipole_moment_D": 1.83, "highest_filled_level_eV": -6.28, "orbital_gap_eV": 4.08, "zero_point_energy_kJ_per_mol": 307.8, "entropy_at_298_K_J_per_mol_K": 365, "strongest_harmonic_infrared_bands_[cm⁻¹,km/mol]": [[157, 65], [490, 59], [822, 94], [1878, 213], [3048, 24]], "atoms_Å": "Ni 0.000 0.000 0.000; C -1.045 -0.754 1.729; C 0.110 -0.070 2.186; C 1.227 -0.653 2.978; C 0.005 1.272 1.740; C -1.220 1.421 1.038; C -1.869 0.166 1.030; H -1.251 -1.803 1.881; H 2.168 -0.145 2.766; H 1.030 -0.559 4.049; H 1.357 -1.713 2.755; H 0.741 2.044 1.903; H -1.580 2.325 0.572; H -2.813 -0.058 0.558; H 1.230 -0.634 -0.651"}}, {"species": "MeCpH", "name": "1-methylcyclopentadiene", "formula": "C6H8", "smiles": "CC1=CC=CC1", "spin": "singlet"}], "notes_on_the_results": {"doubts": ["ωB97M-V's reaction energy is 29 kJ/mol below CCSD(T)'s 171 (both electronic), so the main value is unsure.", "CCSD(T) is unsure for Ni(MeCp)H, whose T1 diagnostic is 0.044.", "The DFT code warned of Ni(MeCp)H in CCSD(T) (reference not lowest), so that method's value is less sure.", "The DFT code warned of the saddle in CCSD(T) (large singles), so that method's value is less sure."]}, "run_times": ["search over shapes, conformers and spins, with the learned potential OrbMol-v2, 4 runs (2 to 27 atoms): 10 to 372 s each on 4 vCPUs (AMD EPYC).", "PBE0-D3(BJ) relaxations and vibrations, in the DFT code (27 atoms): 1,938 s on 16 vCPUs (AMD EPYC).", "single points in four functionals, with PBE0's charges and bond orders, in the DFT code, 3 runs (27 to 29 atoms): 287 to 615 s each on 16 vCPUs (AMD EPYC).", "PBE0-D3(BJ) relaxations and vibrations, in the DFT code, 2 runs (2 to 14 atoms): 3 to 38 s each on 4 vCPUs (AMD EPYC).", "single points in four functionals, with PBE0's charges and bond orders, in the DFT code, 2 runs (2 to 14 atoms): 10 to 54 s each on 4 vCPUs (AMD EPYC).", "PBE0-D3(BJ) relaxations and vibrations, in the DFT code (15 atoms): 691 s on 8 vCPUs (AMD EPYC).", "single points in four functionals, with PBE0's charges and bond orders, in the DFT code, 2 runs (15 atoms): 172 to 269 s each on 8 vCPUs (AMD EPYC).", "CCSD(T) in a triple-zeta basis, and MP2 in a quadruple-zeta one, in the DFT code, 2 runs (27 to 29 atoms): 208 to 319 s each on one H200.", "CCSD(T) in a triple-zeta basis, and MP2 in a quadruple-zeta one, in the DFT code (2 atoms): 3 s on 4 vCPUs (AMD EPYC).", "CCSD(T) in a triple-zeta basis, and MP2 in a quadruple-zeta one, in the DFT code, in which at least one calculation stopped for want of memory, 2 runs (15 atoms): 176 to 232 s each on 16 vCPUs (AMD EPYC, Intel Xeon).", "CCSD(T) in a triple-zeta basis, and MP2 in a quadruple-zeta one, in the DFT code, 2 runs (15 atoms): 1,907 to 2,882 s each on 32 vCPUs (AMD EPYC, Intel Xeon).", "CCSD(T) in a triple-zeta basis, and MP2 in a quadruple-zeta one, in the DFT code (14 atoms): 27 s on 16 vCPUs (AMD EPYC).", "search for the saddle point, with the learned potential OrbMol-v2 (29 atoms): 680 s on 4 vCPUs (AMD EPYC).", "PBE0-D3(BJ) saddle search and vibrations, in the DFT code (29 atoms): 270 s on 16 vCPUs (AMD EPYC)."]}